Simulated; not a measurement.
{"formula": "Pd5SnSi", "space_group": "P4/mmm", "property": "phonon-limited electrical resistivity", "method": {"name": "Harmonic phonons and their coupling to the electrons by linear response in PBEsol, with spin–orbit coupling, and then the Boltzmann equation, whose result our own script scales to the converged plasma energy", "program": "dft", "known_error": "In our tests on 16 heavy metals it gave 0.6 to 1.3 times the measured resistivities, and typically 0.85 times."}, "notes": ["The mesh of phonons stands for a supercell 12 Å wide. The electrons' smearing of 0.4 eV, with which the phonons were calculated, can hide a weak charge-density wave. For the sums over the Fermi surface, the phonons and their coupling were interpolated onto a much denser mesh.", "The resistivity that is given without an axis is the inverse of the conductivity's mean over directions, the mean free path is a mean too, and the plasma energy a root mean square.", "In our tests on 19 superconductors, which were without spin–orbit coupling, λ in PBEsol missed the value inferred from experiment by a factor of 1.4 on average.", "It's in PBEsol since we don't run r²SCAN's linear response with spin–orbit coupling."], "caution": "Some of these results are doubtful; see the notes after them.", "values": {"resistivity_300K_microohm_cm": 13, "resistivity_by_axis_300K_microohm_cm": {"a": 14, "c": 10}, "resistivity_rise_300K_percent_per_K": 0.36, "resistivity_77K_microohm_cm": 2.4, "resistivity_of_8nm_wire_along_best_of_three_axes_300K_microohm_cm": 47, "current_weighted_mean_free_path_300K_nm": 26, "drude_lifetime_300K_fs": 35, "electronic_thermal_conductivity_by_wiedemann_franz_300K_W_per_m_K": 57, "plasma_energy_eV": 3.3, "plasma_energy_by_axis_eV": {"a": 3.2, "c": 3.5}, "root_mean_square_fermi_speed_1e6_m_per_s": 0.67, "states_of_both_spins_at_fermi_level_per_eV_per_atom": 0.14, "electron_phonon_coupling_lambda": 0.12, "transport_electron_phonon_coupling": 0.12, "phonon_energy_below_which_half_of_the_transport_coupling_lies_meV": 12, "phonon_energy_below_which_half_of_the_resistivity_at_77K_lies_meV": 10}, "structure": {"cell": {"a": 3.972, "c": 6.944}, "sites": [["Pd", "1a", 0, 0, 0], ["Pd", "4i", 0, 0.5, 0.2957], ["Sn", "1c", 0.5, 0.5, 0], ["Si", "1b", 0, 0, 0.5]], "relaxed_in": "r²SCAN", "starting_structure": "a calculated one from the Materials Project"}, "ground_state": {"method": "r²SCAN", "program": "dft", "energy_above_hull_meV_per_atom": 0, "magnetic_order": "none"}, "notes_on_the_results": {"notes": ["The values aren't for the structure given, but for the one to which it relaxes again in PBEsol without spin–orbit coupling, where its volume is 1.8% smaller.", "The density of states is averaged over much less than 0.1 eV, and a mean over that range differs from it.", "In μΩ cm, the resistivity is 1207 times the transport coupling, λ_tr, over the square of the plasma energy in eV, times 0.97 for how fully 300 K excites the phonons, and times 0.97 for the rest: the current favours the states that scatter least, and the bands change within kT of the Fermi level. The rise with temperature and the value at 77 K are by Ziman's formula, which at 77 K lay 10 to 80% above the full Boltzmann equation in our tests.", "The wire is a square one along c, the best of three directions at right angles, whose walls scatter every electron diffusely. Wires in other directions may differ: in our two tests on cubic metals, they gave up to 7% more in NiAl, and about twice as much in ReO₃.", "The mean free path isn't scaled to the converged plasma energy, and its convergence with the mesh for the Fermi surface wasn't checked. With an eighth of the points on the mesh for the Fermi surface, the resistivity comes out 1% lower, and the wire's differs by under 1%. The full mesh's density of states is within 3% of the converged one. The phonons' own mesh wasn't refined. At q = (0.5, 0, 0), q = (0.5, 0, 0.5), q = (0.5, 0.5, 0) and q = (0.5, 0.5, 0.5) in the reciprocal axes of the cell that is given, where a distortion would double the primitive cell, the phonons are merely interpolated, so an instability there could be missed."]}, "run_times": {"this_property": ["PBEsol single point, 2 runs (7 atoms): 6 s (96 k-points) and 10 s (810 k-points) on 4 vCPUs (AMD EPYC).", "PBEsol relaxation (7 atoms, 384 k-points, 5 steps): 13 s on 4 vCPUs (AMD EPYC).", "PBEsol+SOC DFPT electron–phonon coupling with its ground state, Boltzmann resistivity and Eliashberg equations (7 atoms, 486 k-points, 18-point q-mesh, 9,216-point fine k- and q-mesh): 16 min on 60 vCPUs (Intel Xeon).", "Together these used 16 vCPU-hours."]}}